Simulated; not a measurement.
{"series": "BH3* + F* → BH2* + HF* on Ir(211)", "what_changes": "the layer that covers the face", "about": "These values are gathered from the members' own records, and the series may have further members that aren't given here. A pair of members is compared in the methods that have both. The methods disagree on it if two put it in opposite orders, each by more than any stated margin, and it's otherwise too close to tell if one is within that margin. Signs are counted likewise. A percentage is null where the mean size is within the margin. Agreement between methods doesn't show that they're right.", "quantities": [{"quantity": "the top above the reactants, in eV", "methods_and_checks": ["Plane-wave PAW DFT. rev-vdW-DF2 made the structures and vibrations, from starts that learned potentials proposed, and r²SCAN+rVV10, optB88-vdW and RPBE are single points on those structures. optB88-vdW is close kin to rev-vdW-DF2, so their agreement shows little. RPBE has no dispersion, so it binds large fragments too weakly, to the slab and to each other. A star marks what is adsorbed. Energies are electronic, with no zero-point energy unless they say so. PET-MAD ran with D3 dispersion. A covered cell keeps its whole layer, and no barrier to getting through that is counted. Against 15 barriers of small molecules on Ru, Rh, Ir and NiAl, derived from measurements (three are those of functionals that match molecular beams, one of them RPBE), the mean absolute error was 0.41 eV (46% of the mean size) in rev-vdW-DF2, 0.50 (55%) in r²SCAN+rVV10, 0.35 (39%) in optB88-vdW and 0.16 (18%) in RPBE. On average rev-vdW-DF2 put the 7 from the gas 0.56 eV (77%) too low, the 5 splittings on the surface 0.29 eV (31%) too low and the 3 recombinations 0.28 eV (22%) too high. In rev-vdW-DF2, 29 differences between them of over 0.2 eV (0.87 on average) were 58% off, and 86% had the right sign. So rev-vdW-DF2 missed our pass mark (0.2 eV and 25%, with differences under 50% off and 85% right in sign). RPBE met it. Trends between faces are barely tested. No measured case had a halogen, a precursor or a large ligand, or was on Mo or a silicide. That check is of clean faces. Among spectators only two values were checked, water's binding among O on Ru and CO's barrier to burning among O on Rh (with 0.44 of a layer, against the measured 0.5), and the mean absolute error was 0.18 eV (20% of the mean size) in rev-vdW-DF2, 0.33 (37%) in r²SCAN+rVV10, 0.18 (21%) in optB88-vdW and 0.27 (30%) in RPBE. These are too few for a pass."], "members": [{"member": "none", "note": "The B–H distance is already 1.59 Å in the minimum before this saddle, which is past what counts as a bond. ", "rev-vdW-DF2": 0.67, "r²SCAN+rVV10": 0.76, "optB88-vdW": 0.64, "RPBE": 0.58}, {"member": "F*, 14 in the cell, or 12.8 a nm²", "note": "Its own record lists doubts. ", "rev-vdW-DF2": 1.18, "r²SCAN+rVV10": 0.25, "optB88-vdW": 1.16, "RPBE": 1.9}], "agreement": {"margin": 0.05, "all methods but RPBE": {"on_each_member's_sign": {"agree": 2, "disagree": 0}, "on_each_pair's_order": {"agree": 0, "disagree": 1}}, "all methods": {"on_each_member's_sign": {"agree": 2, "disagree": 0}, "on_each_pair's_order": {"agree": 0, "disagree": 1}}, "r²SCAN+rVV10 against rev-vdW-DF2": {"on_each_member's_sign": {"agree": 2, "disagree": 0}, "on_each_pair's_order": {"agree": 0, "disagree": 1}, "mean_difference": -0.42, "mean_absolute_difference_as_percent_of_the_mean_size": 55.1, "mean_absolute_difference_in_changes_between_members_as_percent_of_their_mean_size": 200.0}, "optB88-vdW against rev-vdW-DF2": {"on_each_member's_sign": {"agree": 2, "disagree": 0}, "on_each_pair's_order": {"agree": 1, "disagree": 0}, "mean_difference": -0.025, "mean_absolute_difference_as_percent_of_the_mean_size": 2.7, "mean_absolute_difference_in_changes_between_members_as_percent_of_their_mean_size": 2.0}, "RPBE against rev-vdW-DF2": {"on_each_member's_sign": {"agree": 2, "disagree": 0}, "on_each_pair's_order": {"agree": 1, "disagree": 0}, "mean_difference": 0.315, "mean_absolute_difference_as_percent_of_the_mean_size": 43.8, "mean_absolute_difference_in_changes_between_members_as_percent_of_their_mean_size": 158.8}}}]}